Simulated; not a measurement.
{"formula": "NpCl4", "space_group": "I4_1/amd", "property": "infrared spectrum", "method": {"name": "r²SCAN+rVV10, from the harmonic vibrations at Γ and the Born charges, with those charges from Berry phases, and with the electronic permittivity in HSE06", "program": "dft", "known_error": "In our tests of r²SCAN on 200 measured infrared and Raman lines of 41 crystals, half of the frequencies were within 1.6% and nine in ten within 7%, soft ones worst, but no intensity was compared with a measurement; none of those tests was on a magnet."}, "notes": ["In our tests HSE06's electronic permittivity was 5% below the measured one in MnO, and 7 to 25% below PBEsol+U's in four oxides.", "By symmetry, the optical modes are 2A1g + 3B1g + B2g + 4Eg, seen in Raman spectra alone; 2A2u + 3Eu, seen in infrared spectra alone; and A1u + A2g + B1u + 2B2u, seen in neither.", "Only a few kinds of bond are examined in naming a mode's motion, so it may also stretch others.", "The magnetic order has less symmetry than the atoms, and the modes are averaged over its domains, so any splitting that it causes is left out.", "The lines are at their harmonic, transverse frequencies. Stability away from Γ wasn't calculated. Intensities are areas, averaged over directions and for a mole of the formula as it's written. A relative one has the largest as 100, and is null where symmetry forbids the line. Brackets give the direction of the field that is absorbed. Only the main shares of the kinetic energy are given.", "The values leave out spin–orbit coupling.", "The remaining notes are on the crystal's structure and ground state.", "A partly filled 5f shell has several states in r²SCAN, and a calculation can end in one that is up to 0.1 eV per atom above the lowest, with another gap and another ranking of the magnetic orders.", "The ground state's moments on neptunium are the spins alone, without the orbital moments that spin–orbit coupling brings. The real moments on neptunium, and their order, may be quite different, or they may vanish.", "r²SCAN puts the filled 5f levels of neptunium too high and the empty ones too low, so the real gap may be much wider than r²SCAN's, as it was by 1.5 to 2 eV in our tests of three dioxides.", "r²SCAN+rVV10 can choose the wrong magnetic order, or give one to a crystal that really has none."], "caution": "Some of these results are doubtful; see the notes after them.", "values": {"infrared_active_lines": 5, "strongest_line_cm-1": 220, "its_intensity_km_per_mol": 661, "total_intensity_km_per_mol": 1369, "highest_polar_longitudinal_frequency_cm-1": 301, "lines": [{"frequency_cm-1": 20, "symmetry": "B1u", "relative_intensity": null, "raman_active": false, "kinetic_energy": "Cl 100%"}, {"frequency_cm-1": 52, "symmetry": "B2g", "relative_intensity": null, "raman_active": true, "kinetic_energy": "Cl 100%"}, {"frequency_cm-1": 53, "symmetry": "B1g", "relative_intensity": null, "raman_active": true, "kinetic_energy": "Np 98%"}, {"frequency_cm-1": 54, "symmetry": "Eg", "relative_intensity": null, "raman_active": true, "kinetic_energy": "Cl 90%"}, {"frequency_cm-1": 78, "symmetry": "A2g", "relative_intensity": null, "raman_active": false, "kinetic_energy": "Cl 100%"}, {"frequency_cm-1": 85, "symmetry": "Eu (⊥ c)", "relative_intensity": 55, "raman_active": false, "kinetic_energy": "Cl 77%, Np 23%"}, {"frequency_cm-1": 97, "symmetry": "Eg", "relative_intensity": null, "raman_active": true, "kinetic_energy": "Np 73%, Cl 27%"}, {"frequency_cm-1": 125, "symmetry": "A1u", "relative_intensity": null, "raman_active": false, "kinetic_energy": "Cl 100%"}, {"frequency_cm-1": 144, "symmetry": "Eu (⊥ c)", "relative_intensity": 20, "raman_active": false, "kinetic_energy": "Cl 99%"}, {"frequency_cm-1": 152, "symmetry": "A2u (∥ c)", "relative_intensity": 32, "raman_active": false, "kinetic_energy": "Cl 68%, Np 32%", "motion": "stretches Np–Cl"}, {"frequency_cm-1": 178, "symmetry": "A1g", "relative_intensity": null, "raman_active": true, "kinetic_energy": "Cl 100%", "motion": "stretches Np–Cl"}, {"frequency_cm-1": 182, "symmetry": "Eg", "relative_intensity": null, "raman_active": true, "kinetic_energy": "Cl 96%", "motion": "stretches Np–Cl"}, {"frequency_cm-1": 194, "symmetry": "B2u", "relative_intensity": null, "raman_active": false, "kinetic_energy": "Cl 100%"}, {"frequency_cm-1": 215, "symmetry": "B1g", "relative_intensity": null, "raman_active": true, "kinetic_energy": "Cl 98%", "motion": "stretches Np–Cl"}, {"frequency_cm-1": 220, "symmetry": "Eu (⊥ c)", "relative_intensity": 100, "raman_active": false, "kinetic_energy": "Cl 86%", "motion": "stretches Np–Cl"}, {"frequency_cm-1": 259, "symmetry": "A2u (∥ c)", "relative_intensity": 0, "raman_active": false, "kinetic_energy": "Cl 94%", "motion": "stretches Np–Cl"}, {"frequency_cm-1": 263, "symmetry": "Eg", "relative_intensity": null, "raman_active": true, "kinetic_energy": "Cl 87%", "motion": "stretches Np–Cl"}, {"frequency_cm-1": 275, "symmetry": "B1g", "relative_intensity": null, "raman_active": true, "kinetic_energy": "Cl 100%", "motion": "stretches Np–Cl"}, {"frequency_cm-1": 302, "symmetry": "A1g", "relative_intensity": null, "raman_active": true, "kinetic_energy": "Cl 100%"}, {"frequency_cm-1": 319, "symmetry": "B2u", "relative_intensity": null, "raman_active": false, "kinetic_energy": "Cl 100%", "motion": "stretches Np–Cl"}]}, "structure": {"origin_choice": 2, "cell": {"a": 8.283, "c": 7.454}, "sites": [["Np", "4a", 0, 0.75, 0.125], ["Cl", "16h", 0, 0.0622, 0.1974]], "relaxed_in": "r²SCAN+rVV10", "starting_structure": "a measured one from the Crystallography Open Database"}, "ground_state": {"method": "r²SCAN+rVV10", "program": "dft", "energy_above_hull_meV_per_atom": 0, "magnetic_order": "ferromagnetic", "kind_of_order_is_decided_in_this_method": false}, "notes_on_the_results": {"notes": ["The Born charges, as means over directions and each element's atoms, are 5.49 for Np and −1.37 for Cl. A line's dipole needn't follow from the mean Born charges, since their principal values run from 4.04 to 6.21 for Np and from −2.83 to −0.42 for Cl.", "The lowest vibration at Γ, at 20 cm⁻¹, is too near zero to tell whether the crystal would distort.", "The remaining notes are on the crystal's structure and ground state.", "A distortion to a lower symmetry strains the crystal by up to 0.3% and shifts atoms by up to 0.07 Å, which is averaged out in the structure that is given."]}, "run_times": {"this_property": ["r²SCAN+rVV10 finite-difference Γ-point phonons with their ground state (10 atoms, 100 k-points, spin-polarised): 20 min on 16 vCPUs (AMD EPYC).", "r²SCAN+rVV10 single point with Berry-phase polarisation, 19 runs (10 atoms, 6×6×6 k-mesh, spin-polarised): 77 s to 4.0 min each on 16 vCPUs (AMD EPYC), summing to 51 min.", "HSE06 single point (10 atoms, 32 k-points, spin-polarised): 3.4 min on 16 vCPUs (AMD EPYC).", "HSE06 DFPT permittivity and Born charges with their ground state, with its SCF unconverged (10 atoms, 32 k-points, spin-polarised): 27 s on 32 vCPUs (AMD EPYC).", "HSE06 DFPT permittivity and Born charges with their ground state (10 atoms, 32 k-points, spin-polarised): 60 min on 32 vCPUs (AMD EPYC).", "Together these used 52 vCPU-hours."]}}